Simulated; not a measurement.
{"formula": "Ba3TiS5", "space_group": "I4/mcm", "property": "refractive index and optical absorption", "method": {"name": "r²SCAN+rVV10 by independent particles, moved to HSE06's gap, without excitons, local fields, phonons or spin–orbit coupling", "program": "dft", "known_error": "In our tests on 54 crystals with direct gaps over 1.2 eV, it missed the refractive index measured below the gap by 3% on average, while Abbe numbers were about a quarter too high, and absorption near the edge was often only half the measured."}, "notes": ["The onsets share the error of HSE06's gap. In our tests on 150 semiconductors to which it gave 1 to 4 eV, HSE06 missed the measured gap by 0.3 eV on average, and was up to about 1 eV too narrow in ionic ones.", "Coordinates of k are in the reciprocal axes of the conventional cell.", "The remaining notes are on the crystal's structure and ground state.", "The gap in r²SCAN+rVV10 is typically 20 to 30% too narrow, by our tests."], "values": {"refractive_index_at_long_wavelengths": 2.38, "electronic_permittivity": 5.65, "refractive_index_at_589_nm": 2.58, "refractive_index_at_589_nm_by_polarisation": {"across c": 2.55, "along c": 2.64}, "birefringence_at_long_wavelengths": 0.045, "birefringence_at_589_nm": 0.089, "abbe_number": null, "onset_of_direct_absorption_at_1_per_μm_eV": 2.69, "onset_above_band_gap_eV": 0.48, "onset_of_direct_absorption_at_10_per_μm_eV": 2.95, "direct_absorption_at_589_nm_per_μm": 0, "efficiency_of_an_ideal_solar_cell_0.5_μm_thick_by_direct_absorption_percent": 8.8}, "structure": {"cell": {"a": 8.421, "c": 13.867}, "sites": [["Ba", "4a", 0, 0, 0.25], ["Ba", "8h", 0.1612, 0.6612, 0], ["Ti", "4b", 0, 0.5, 0.25], ["S", "4c", 0, 0, 0], ["S", "16l", 0.1492, 0.6492, 0.3479]], "relaxed_in": "r²SCAN+rVV10", "starting_structure": "a measured one from the Crystallography Open Database"}, "ground_state": {"method": "r²SCAN+rVV10", "program": "dft", "energy_above_hull_meV_per_atom": 0, "magnetic_order": "none"}, "notes_on_the_results": {"notes": ["Every transition is moved up by 0.55 eV, which makes the least direct gap 2.21 eV, as in HSE06. That is also its band gap.", "The transition across r²SCAN+rVV10's least direct gap, at the zone-boundary point k = (0, 0, 1), is forbidden or nearly so: its Kane energy 2|p|²/m is under 0.01 eV. The first transition at that point whose mean Kane energy is 1 eV or more lies 1.09 eV higher.", "Direct absorption that is under 1 per μm, but can still matter in a thick piece, begins at the least direct gap of 2.21 eV.", "The polarisations' onsets lie close together: their spread, from where one reaches 1 per μm to where all do, is 0.04 eV.", "Up to 9 eV, the mean ε₂, smoothed, has 5 peaks, of which the lowest in energy and the most prominent are 4.5 at 3.5 eV, 5.3 at 4.1 eV, 6.8 at 6.5 eV and 6.5 at 7.6 eV.", "The mean index rises by 0.2546 from 656 to 486 nm, for an Abbe number of 6.2, which doesn't count, since the crystal absorbs at or near those wavelengths.", "Sunlight (AM1.5G) offers 10.5 mA/cm² above the band gap of 2.21 eV, of which a film 500 nm thick on a mirror, with no reflection at its front, absorbs 5.1. With only the radiative loss of a perfect absorber with that gap, a film's efficiency would be 8.8%."]}, "run_times": {"this_property": ["HSE06 single point with band energies (18 atoms, 3×3×3 k-mesh, bands at 3 k-points): 3.9 min on 16 vCPUs (Intel Xeon).", "r²SCAN+rVV10 single point with independent-particle optics, 2 runs (18 atoms, 32 k-points): 50 s (1 k-point for the optics, 73 empty bands) and 14 min (128 empty bands) on 4 vCPUs (Intel Xeon).", "Together these used 2.0 vCPU-hours."]}}